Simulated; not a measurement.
{"formula": "Ti2Pt2AlSb", "space_group": "I-42d", "property": "Bader charges", "method": {"name": "r²SCAN, with Bader's analysis of the density", "program": "our DFT code", "known_error": "In our tests on over 100 crystals, our DFT code's and VASP's mean charges of an element differed by 0.01 e in the median, and by about 0.3 e at most, in perchlorates, where our DFT code's match a calculation with all the electrons."}, "notes": ["A Bader charge is not an oxidation state: in a salt it's usually smaller, and in an alloy it also counts how the atoms share the space.", "Our own script averages the atoms' charges, and gives any maximum of the density on a bond between two like atoms of a non-metal or metalloid to those atoms.", "The values leave out spin–orbit coupling.", "The remaining notes are on the crystal's structure and ground state.", "In an intermetallic compound, boride, carbide or silicide of a transition metal, the gap in r²SCAN can be too wide as well as too narrow.", "With spin–orbit coupling a gap in r²SCAN is usually too narrow, so it needn't be nearer the real one than the gap without."], "structure": {"cell": {"a": 6.091, "c": 12.174}, "sites": [["Ti", "8c", 0, 0, 0.2446], ["Pt", "8d", 0.2363, 0.25, 0.125], ["Al", "4a", 0, 0, 0], ["Sb", "4b", 0, 0, 0.5]], "relaxed_in": "r²SCAN", "starting_structure": "a calculated one from the Open Quantum Materials Database"}, "values": {"mean_charges_e": {"Ti": 1.54, "Pt": -2.49, "Al": 1.85, "Sb": 0.05}, "mean_basin_volumes_Å3": {"Ti": 10.8, "Pt": 30.0, "Al": 7.7, "Sb": 23.6}}, "ground_state": {"method": "r²SCAN", "program": "our DFT code", "energy_above_hull_meV_per_atom": 0, "magnetic_order": "none"}, "run_times": {"this_property": ["Our DFT code, r²SCAN single point with Bader charges (12 atoms, 200 k-points): 31 s on 4 vCPUs (AMD EPYC)."]}}